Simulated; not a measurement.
{"formula": "PtZnSi", "space_group": "Pnma", "property": "Bader charges", "method": {"name": "r²SCAN, with Bader's analysis of the density", "program": "our DFT code", "known_error": "In our tests on over 100 crystals, our DFT code's and VASP's mean charges of an element differed by 0.01 e in the median, and by about 0.3 e at most, in perchlorates, where our DFT code's match a calculation with all the electrons."}, "notes": ["A Bader charge is not an oxidation state: in a salt it's usually smaller, and in an alloy it also counts how the atoms share the space.", "Our own script averages the atoms' charges, and gives any maximum of the density on a bond between two like atoms of a non-metal or metalloid to those atoms.", "Electrons between the atoms, as in an electride, count as an atom's unless the density has a maximum there.", "The values leave out spin–orbit coupling."], "structure": {"cell": {"a": 6.089, "b": 3.734, "c": 7.832}, "sites": [["Pt", "4c", 0.217, 0.25, 0.1515], ["Zn", "4c", 0.4577, 0.25, 0.8514], ["Si", "4c", 0.3397, 0.25, 0.4533]], "relaxed_in": "r²SCAN", "starting_structure": "a calculated one from the Alexandria database"}, "values": {"mean_charges_e": {"Pt": -1.59, "Zn": 0.6, "Si": 0.99}, "mean_basin_volumes_Å3": {"Pt": 21.6, "Zn": 11.7, "Si": 11.2}}, "ground_state": {"method": "r²SCAN", "program": "our DFT code", "energy_above_hull_meV_per_atom": 37, "magnetic_order": "none"}, "notes_on_the_results": {"notes": ["The remaining notes are on the crystal's structure and ground state.", "The crystal lies 37 meV per atom above another structure of this formula, one built by analogy with a form of PtBeSi, in space group Pnma too but with its atoms arranged differently."]}, "run_times": {"this_property": ["Our DFT code, r²SCAN single point with Bader charges (12 atoms, 500 k-points): 37 s on 4 vCPUs (AMD EPYC)."]}}